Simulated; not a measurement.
{"reaction": "[Sc(OSiMe3)3]2 → 2 Sc(OSiMe3)3", "what": "Splitting the dimer of tris(trimethylsiloxo)scandium, in the gas", "ligands": {"OSiMe3": "trimethylsiloxo"}, "about": "Each species is calculated as one uncharged molecule in vacuum, in its lowest form found, whatever its form in a real solid, liquid or vapour. Molecules are chosen to fill series, and some have never been made.", "series": ["Splitting the dimer of M(OSiMe3)3, in the gas", "Splitting the dimer of ScZ3, in the gas"], "method": {"program": "The DFT code, in Gaussian basis sets, with all electrons and scalar relativity (X2C).", "structures": "Shapes, conformers and spins were searched with the learned potential OrbMol-v2. The lowest few of each spin were then relaxed in PBE0-D3(BJ), which also gave the harmonic vibrations. That used x2c-TZVPPall on C and H, and the energies' basis on other atoms.", "energies": "Single points on those structures, each with a search for lower electronic states, in x2c-TZVPPall (quadruple zeta from K on) with added diffuse functions, and with no counterpoise correction. Open shells are unrestricted, and so is a singlet where that lowers it. Each species has the spin that is lowest in ωB97M-V, which is the main method. ωB97M(2) is a double hybrid.", "thermal_terms": "An ideal gas at 1 bar, of rigid rotors with PBE0-D3(BJ)'s unscaled harmonic vibrations. The entropy of modes under about 100 cm⁻¹ is damped by Grimme's formula. Only one conformer counts, so entropies and free energies of floppy molecules are rough. All the methods share these terms, and the spin–orbit shift.", "charges_and_bond_orders": "Intrinsic charges and spin populations come from the DFT code's own form of intrinsic atomic orbitals, and bond orders are Wiberg–Mayer indices in similar orbitals.", "spin_orbit_coupling": "Only degenerate radicals' first-order lowering is counted, from their PBE0 orbitals, or for a free atom from the DFT code's built-in PBE atom."}, "check_against_measurements": "This reaction counts as unchecked, as the check had too few cases like it. On 20 measured enthalpies of splitting dimers (halides of Li, Na, K, Al, Ga, In, Sn and Fe, and Al2Me6), ωB97M-V is off by a mean of 5 kJ/mol (3.1%), and passes the marks that were set beforehand.", "check_of_the_search": "Of 139 random reactions that were searched again, with 2.5 times the effort and other random starts, 0 of 263 species and 2 of 32 saddles came out over 4 kJ/mol lower. The largest fall in a barrier was 41 kJ/mol (13%). The reaction enthalpies moved by a mean of 0.1 kJ/mol (0.04%). That leaves out 1 whose repeat hadn't ended.", "products_less_reactants": {"enthalpy_at_298_K_kJ_per_mol": {"ωB97M-V": 310.7, "PBE0-D3(BJ)": 317.9, "r²SCAN-D4": 296.6, "ωB97M(2)": 312.7}, "agreement": "The 4 values agree on its sign. They span 21 kJ/mol, or 7% of ωB97M-V's.", "its_parts_kJ_per_mol": {"ωB97M-V electronic energy": 317.0, "spin–orbit shift": 0.0, "PBE0-D3(BJ) zero-point energy": -8.2, "heating to 298 K": 1.9}, "PBE0-D3(BJ)_entropy_at_298_K_J_per_mol_K": 311, "ωB97M-V_Gibbs_energy_at_1_bar_kJ_per_mol": {"298 K": 218, "500 K": 153, "700 K": 90}, "D3(BJ)_dispersion's_part_of_PBE0's_value_kJ_per_mol": 92.0}, "ceilings_on_the_rate": {"method": "A rough ceiling, as no path was searched: the equilibrium constant, times the rate at which the two products would rejoin if every collision of hard spheres 5 Å across did so, and at most kT/h. A barrier to rejoining, a change of spin or the need to line up makes the real rate lower, perhaps by powers of ten. It's the forward rate alone, in the high-pressure limit, so a small molecule at a reactor's pressure can be far slower, and a surface far faster. The rates aren't checked against measurements, and an error of 10 kJ/mol changes one 8-fold at 300 °C. The methods share their entropies, whose error can be tenfold too, and isn't in the spread.", "200 °C": {"log10_of_the_rate_per_s": {"ωB97M-V": -8.7, "PBE0-D3(BJ)": -9.5, "r²SCAN-D4": -7.1, "ωB97M(2)": -8.9}, "spread_across_methods_in_powers_of_ten": 2.4, "in_ωB97M-V": {"set_by": "the products' parting", "ΔH_kJ_per_mol": 308, "log10_of_the_prefactor_of_exp(−ΔH/RT)_per_s": 25.3}}, "300 °C": {"log10_of_the_rate_per_s": {"ωB97M-V": -2.7, "PBE0-D3(BJ)": -3.4, "r²SCAN-D4": -1.4, "ωB97M(2)": -2.9}, "spread_across_methods_in_powers_of_ten": 1.9, "in_ωB97M-V": {"set_by": "the products' parting", "ΔH_kJ_per_mol": 307, "log10_of_the_prefactor_of_exp(−ΔH/RT)_per_s": 25.3}}, "400 °C": {"log10_of_the_rate_per_s": {"ωB97M-V": 1.5, "PBE0-D3(BJ)": 0.9, "r²SCAN-D4": 2.6, "ωB97M(2)": 1.3}, "spread_across_methods_in_powers_of_ten": 1.7, "in_ωB97M-V": {"set_by": "the products' parting", "ΔH_kJ_per_mol": 305, "log10_of_the_prefactor_of_exp(−ΔH/RT)_per_s": 25.2}}}, "species": [{"species": "[Sc(OSiMe3)3]2", "name": "tris(trimethylsiloxo)scandium dimer", "formula": "C18H54O6Sc2Si6", "spin": "singlet", "starts_relaxed": {"by the learned potential": 100, "by DFT, until clearly higher": 3}, "in_PBE0-D3(BJ)": {"bonds_to_the_centre": [{"ligand": "OSiMe3", "count": 2, "binds": "bridging", "distances_Å": {"Sc–O": [2.057, 2.064]}, "sum_of_those_bonds'_orders": 0.96, "ligand's_intrinsic_charge_e": -0.44}, {"ligand": "OSiMe3", "count": 4, "distances_Å": {"Sc–O": 1.892}, "bond_order": 0.85, "relaxed_force_constant_N_per_m": 302, "ligand's_intrinsic_charge_e": -0.49}], "angles_degrees": {"O–Sc–O": [81, 112, 113, 114, 118]}, "distance_between_the_centres_Å": 3.128, "bond_order_between_the_centres": 0.0, "centre's_charge_e": {"intrinsic": 1.42, "Bader": 2.13}, "dipole_moment_D": 0.42, "highest_filled_level_eV": -7.57, "orbital_gap_eV": 6.66, "zero_point_energy_kJ_per_mol": 1818.5, "entropy_at_298_K_J_per_mol_K": 1306, "strongest_harmonic_infrared_bands_[cm⁻¹,km/mol]": [[524, 396], [860, 436], [877, 1131], [974, 2867], [1019, 530]], "atoms_Å": "Sc 0.000 0.000 0.000; C 4.148 0.379 2.532; Si 2.289 0.210 2.578; C 1.788 -1.282 3.575; C 1.466 1.752 3.219; O 1.796 -0.024 1.003; H 4.549 0.537 3.536; H 4.461 1.222 1.912; H 4.618 -0.527 2.137; H 2.066 -1.167 4.625; H 0.707 -1.435 3.530; H 2.273 -2.184 3.195; H 1.728 2.619 2.609; H 0.377 1.654 3.204; H 1.764 1.958 4.249; C 0.085 -3.956 0.806; Si -1.488 -2.945 0.946; C -2.784 -3.630 -0.216; C -2.130 -3.017 2.702; O -1.153 -1.397 0.547; H 0.855 -3.563 1.474; H -0.077 -5.006 1.062; H 0.477 -3.917 -0.213; H -3.694 -3.027 -0.178; H -2.428 -3.636 -1.249; H -3.049 -4.656 0.049; H -3.026 -2.403 2.811; H -2.386 -4.040 2.987; H -1.385 -2.652 3.413; C -1.013 4.271 1.075; Si -1.401 3.203 -0.412; C -0.700 3.998 -1.955; C -3.254 3.017 -0.591; O -0.726 1.730 -0.208; H -1.396 3.817 1.993; H -1.465 5.261 0.979; H 0.065 4.404 1.191; H -1.138 4.985 -2.124; H 0.382 4.122 -1.877; H -0.907 3.387 -2.837; H -3.501 2.398 -1.457; H -3.742 3.986 -0.722; H -3.685 2.540 0.293; Sc 3.040 -0.435 -0.591; C -0.088 0.294 -3.956; Si 1.009 -0.982 -3.157; C 2.710 -1.014 -3.925; C 0.223 -2.669 -3.210; O 1.221 -0.553 -1.559; H -0.271 0.052 -5.006; H -1.058 0.350 -3.455; H 0.368 1.285 -3.913; H 2.655 -1.286 -4.981; H 3.353 -1.752 -3.435; H 3.197 -0.038 -3.858; H -0.733 -2.671 -2.682; H 0.869 -3.414 -2.740; H 0.038 -2.986 -4.239; C 3.207 3.057 -3.089; Si 3.994 2.727 -1.422; C 3.001 3.600 -0.093; C 5.754 3.353 -1.413; O 3.979 1.121 -1.127; H 3.754 2.551 -3.889; H 3.191 4.124 -3.320; H 2.174 2.700 -3.106; H 3.472 3.485 0.887; H 1.991 3.185 -0.032; H 2.911 4.671 -0.293; H 6.230 3.161 -0.448; H 5.796 4.429 -1.601; H 6.347 2.853 -2.182; C 4.321 -4.148 1.495; Si 4.569 -3.584 -0.273; C 6.394 -3.564 -0.680; C 3.674 -4.753 -1.431; O 3.955 -2.082 -0.448; H 3.257 -4.203 1.738; H 4.752 -5.138 1.663; H 4.795 -3.457 2.197; H 6.839 -4.556 -0.573; H 6.932 -2.881 -0.018; H 6.559 -3.230 -1.707; H 3.767 -4.424 -2.469; H 4.078 -5.766 -1.366; H 2.611 -4.802 -1.184"}}, {"species": "Sc(OSiMe3)3", "name": "tris(trimethylsiloxo)scandium", "formula": "C9H27O3ScSi3", "spin": "singlet", "starts_relaxed": {"by the learned potential": 48, "by DFT, until clearly higher": 2}, "in_PBE0-D3(BJ)": {"bonds_to_the_centre": [{"ligand": "OSiMe3", "count": 3, "distances_Å": {"Sc–O": 1.886}, "bond_order": 0.85, "relaxed_force_constant_N_per_m": 322, "ligand's_intrinsic_charge_e": -0.5}], "angles_degrees": {"O–Sc–O": [118, 121]}, "centre's_charge_e": {"intrinsic": 1.5, "Bader": 2.13}, "dipole_moment_D": 0.21, "highest_filled_level_eV": -7.65, "orbital_gap_eV": 5.98, "zero_point_energy_kJ_per_mol": 905.1, "entropy_at_298_K_J_per_mol_K": 808, "strongest_harmonic_infrared_bands_[cm⁻¹,km/mol]": [[482, 162], [856, 608], [969, 3088], [1272, 362], [3127, 238]], "atoms_Å": "Sc 0.000 0.000 0.000; C -0.805 -3.806 -1.963; Si -0.461 -2.140 -2.744; C 1.082 -2.239 -3.796; C -1.916 -1.622 -3.798; O -0.234 -1.030 -1.562; H -0.953 -4.580 -2.719; H -1.706 -3.767 -1.345; H 0.024 -4.117 -1.323; H 0.964 -2.963 -4.606; H 1.945 -2.544 -3.200; H 1.309 -1.268 -4.244; H -2.829 -1.558 -3.202; H -2.095 -2.337 -4.605; H -1.740 -0.644 -4.251; C -2.506 -1.563 3.394; Si -0.705 -1.779 2.938; C 0.377 -1.311 4.390; C -0.383 -3.557 2.452; O -0.356 -0.805 1.668; H -2.719 -0.526 3.664; H -3.157 -1.835 2.560; H -2.776 -2.192 4.247; H 0.167 -1.940 5.259; H 1.435 -1.426 4.143; H 0.212 -0.271 4.680; H -0.626 -4.244 3.267; H -0.985 -3.839 1.585; H 0.667 -3.708 2.192; C -0.144 4.510 -0.176; Si 1.267 3.283 -0.219; C 2.423 3.596 1.219; C 2.203 3.451 -1.830; O 0.660 1.767 -0.102; H -0.834 4.342 -1.006; H 0.222 5.537 -0.250; H -0.709 4.423 0.755; H 3.255 2.888 1.213; H 1.898 3.487 2.171; H 2.842 4.604 1.180; H 1.548 3.259 -2.683; H 2.619 4.455 -1.945; H 3.031 2.739 -1.878"}}], "notes_on_the_results": {"remarks": ["The dimer is bridged by 2 OSiMe3."]}, "run_times": ["search over shapes, conformers and spins, with the learned potential OrbMol-v2, 2 runs (43 to 86 atoms): 345 to 3,739 s each on 4 vCPUs (AMD EPYC).", "PBE0-D3(BJ) relaxations and vibrations, in the DFT code (86 atoms): 242 s on one H200.", "single points in four functionals, with PBE0's charges and bond orders, in the DFT code (86 atoms): 73 s on one H200.", "PBE0-D3(BJ) relaxations and vibrations, in the DFT code (43 atoms): 1,092 s on 16 vCPUs (AMD EPYC).", "single points in four functionals, with PBE0's charges and bond orders, in the DFT code (43 atoms): 354 s on 16 vCPUs (AMD EPYC)."]}